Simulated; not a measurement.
{"formula": "ScAu4Zn2Al", "space_group": "R-3m", "property": "Mössbauer parameters", "of": {"nucleus": "197Au"}, "method": {"name": "r²SCAN", "program": "dft", "known_error": "Those of linear gold(I) were 11 to 38% too small, and those of square-planar gold(III) up to 1.9 mm/s off, most of all where the measured one is near zero."}, "notes": ["Spin–orbit coupling is left out, which can move the gradients at and beside Au. In our tests it moved some heavy elements' by next to nothing, and Bi's in Bi₂Se₃ by over half.", "The line was fitted to shifts from −1.47 to +2.45 mm/s, so one outside that range may be further off."], "caution": "Some of these results are doubtful; see the notes after them.", "structure": {"cell": {"a": 4.48, "c": 23.123}, "sites": [["Sc", "3a", 0, 0, 0], ["Au", "6c", 0, 0, 0.1291], ["Au", "6c", 0, 0, 0.3869], ["Zn", "6c", 0, 0, 0.2553], ["Al", "3b", 0, 0, 0.5]], "relaxed_in": "r²SCAN", "starting_structure": "a calculated one from the Alexandria database"}, "values": {"sites": {"Au1": {"isomer_shift_mm_per_s": null, "quadrupole_splitting_mm_per_s": 0.06}, "Au2": {"isomer_shift_mm_per_s": null, "quadrupole_splitting_mm_per_s": 0.95, "Vzz_1e21_V_per_m2": 8.91, "asymmetry": 0, "Vzz_axis": "along c (towards a neighbouring Al)"}}}, "ground_state": {"method": "r²SCAN", "program": "dft", "energy_above_hull_meV_per_atom": 74, "magnetic_order": "none"}, "notes_on_the_results": {"notes": ["The parameters are for atoms at rest. Velocities are for the γ ray of 77.3 keV. The splitting has the sign of eQVzz, for the ground level's tabulated quadrupole moment Q of +547 mb (Stone, IAEA, INDC(NDS)-0833, 2021). A site's number counts its element's sites in the structure's order.", "At Au1 the isomer shift comes out as +2.56 mm/s.", "At Au1, a coarser mesh of k-points changes the quadrupole splitting by 0.06 mm/s.", "So its gradient, in 10²¹ V/m², isn't given as a value: Vzz = +0.54 along c (along its bonds to Sc and Zn) and η = 0.", "At Au2 the isomer shift comes out as +5.17 mm/s.", "By Löwdin's projections in the DFT code, Au1's d orbitals hold 9.69 electrons, and dxy + dx²−y² − (dxz + dyz)/2 − dz² is −0.02, with z along the axis of Vzz; Au2's d orbitals hold 9.67 electrons, and dxy + dx²−y² − (dxz + dyz)/2 − dz² is +0.03, with z along the axis of Vzz. These counts move charge from anions to cations, so they compare only between sites with like neighbours, and to about 0.03 electron. A positive imbalance makes Vzz more positive, but uneven p orbitals, which aren't counted, often outweigh it.", "The isomer shift is against a source in Pt, from the density at the nucleus by a straight line that is fitted to the measured shifts of 12 sites. It misses those by nearly a fifth of their range, so the shift isn't given as a value."]}, "run_times": {"this_property": ["r²SCAN single point with electric field gradients (8 atoms, 2,916 k-points): 1.7 min on 4 vCPUs (Intel Xeon).", "r²SCAN single point with electric field gradients on a coarser k-mesh as a check (8 atoms, 1,372 k-points): 62 s on 4 vCPUs (Intel Xeon).", "r²SCAN single point (8 atoms, 864 k-points): 22 s on 4 vCPUs (AMD EPYC).", "Together these used 12 vCPU-minutes."]}}